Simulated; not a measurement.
{"formula": "Bi2MoO6", "space_group": "P2_1/c", "property": "the electronic and static permittivities, Born charges and optical vibrations at Γ", "method": {"name": "the dielectric response, starting from the crystal as relaxed in revPBE+D3", "program": "our DFT code", "run_in": "revPBE+D3", "as_run": ["Our DFT code calculated the response to a field and the vibrations at Γ by perturbation theory in revPBE+D3, for the relaxed crystal."], "by_quantity": ["birefringence: revPBE+D3, of the electrons alone, at long wavelengths; in size", "refractive index: revPBE+D3, of the electrons alone, at long wavelengths"], "in_general": "Perturbation theory gives the electronic permittivity and, except in most magnets, the Born charges. Where it can't take the ground state's functional, another stands in. Harmonic vibrations give the ions' part. Against measurements, r²SCAN's electronic permittivity was typically 5% off (HSE06's 2%), at worst 31% high or 66% low, and the top frequency 3%. Across 120 crystals, r²SCAN's static permittivity was typically 4% off below 20, and 21% above. Our DFT code gives the electrons' response and force constants. A repeat uses VASP. Our own scripts take slopes where runs give only forces or Berry phases, impose symmetry and sum rules, find the modes, and apply Gonze and Lee's formulas."}, "notes": ["Our DFT code calculated the response to a field and the vibrations at Γ by perturbation theory in revPBE+D3, for the relaxed crystal."], "caution": "Some of these results are doubtful; see the notes after them.", "values": {"electronic_permittivity": 5.6, "static_permittivity": null, "refractive_index": 2.366, "birefringence": 0.044, "lowest_optical_vibration_at_Γ_in_cm⁻¹": 24, "highest_vibration_at_Γ_without_the_longitudinal_shift_in_cm⁻¹": 900, "highest_vibration_at_Γ_with_the_longitudinal_shift_in_cm⁻¹": 902}, "structure": {"cell": {"a": 17.317, "b": 22.598, "c": 5.57, "beta": 90.26}, "sites": [["Bi", "4e", 0.0726, 0.1925, 0.0143], ["Bi", "4e", 0.0885, 0.6913, 0.0529], ["Bi", "4e", 0.0909, 0.5688, 0.496], ["Bi", "4e", 0.2423, 0.569, 0.996], ["Bi", "4e", 0.2428, 0.1952, 0.4885], ["Bi", "4e", 0.2428, 0.6887, 0.5451], ["Bi", "4e", 0.4069, 0.6938, 0.9936], ["Bi", "4e", 0.4123, 0.0643, 0.5], ["Mo", "4e", 0.0844, 0.0671, 0.4958], ["Mo", "4e", 0.2645, 0.062, 0.0007], ["Mo", "4e", 0.4142, 0.1826, 0.0093], ["Mo", "4e", 0.4215, 0.5568, 0.513], ["O", "4e", 0.0138, 0.0955, 0.6957], ["O", "4e", 0.0107, 0.2535, 0.2556], ["O", "4e", 0.036, 0.0367, 0.2471], ["O", "4e", 0.04, 0.6517, 0.3936], ["O", "4e", 0.1373, 0.0087, 0.6318], ["O", "4e", 0.1394, 0.1314, 0.3971], ["O", "4e", 0.1612, 0.6162, 0.761], ["O", "4e", 0.1682, 0.7487, 0.2595], ["O", "4e", 0.1785, 0.6168, 0.2636], ["O", "4e", 0.1785, 0.248, 0.7454], ["O", "4e", 0.204, 0.0087, 0.1301], ["O", "4e", 0.2052, 0.1159, 0.8726], ["O", "4e", 0.3034, 0.6485, 0.8923], ["O", "4e", 0.3138, 0.1002, 0.2498], ["O", "4e", 0.3175, 0.026, 0.7576], ["O", "4e", 0.3384, 0.2278, 0.128], ["O", "4e", 0.3487, 0.7395, 0.2775], ["O", "4e", 0.3562, 0.6047, 0.3707], ["O", "4e", 0.3671, 0.5108, 0.7171], ["O", "4e", 0.3695, 0.1397, 0.7719], ["O", "4e", 0.4604, 0.1431, 0.251], ["O", "4e", 0.4741, 0.5206, 0.2717], ["O", "4e", 0.4804, 0.6011, 0.7027], ["O", "4e", 0.4849, 0.2273, 0.8781]], "relaxed_in": "revPBE+D3", "starting_structure": "a measured one from the Crystallography Open Database"}, "notes_on_the_results": {"notes": ["Electronic permittivity ε∞, with the ions held: 5.53 along b, and from 5.52 to 5.73 in the plane of a and c, with a mean of 5.60. Well below the gap and above the vibrations, the mean gives a refractive index of 2.366, and the birefringence is 0.044.", "Born charges in e, as means over directions, with their range over an element's sites: Bi +4.27 to +5.72, Mo +4.78 to +5.22, O −2.77 to −1.88.", "The static permittivity is too unsure to count as a result. A polar vibration, at 41 cm⁻¹, is too near zero to tell whether the crystal would distort, since for such a vibration a real frequency under 60 cm⁻¹ can't be told from an imaginary one. As calculated, the static permittivity would be 26.9 along b, and from 30.2 to 39.7 in the plane of a and c, with a mean of 32.3. The lowest vibration that adds 0.1 or more is at 34 cm⁻¹ (kinetic energy 68% Bi, 17% O and 15% Mo). The polar vibrations' mean frequency, weighted by what each adds and taken over inverse squares, is only roughly 67 cm⁻¹.", "Optical vibrations at Γ, without the longitudinal shift, run from 24 to 900 cm⁻¹, and number 429. The lowest one's kinetic energy is 78% Bi and 12% O, and the highest one's 90% O. With the field that a long polar wave brings, the highest frequency in any direction is 902 cm⁻¹."], "on_the_method": {"caveats": ["The static permittivity is too unsure to count as a result. A polar vibration, at 41 cm⁻¹, is too near zero to tell whether the crystal would distort, since for such a vibration a real frequency under 60 cm⁻¹ can't be told from an imaginary one.", "D3's coefficients change steeply with this crystal's size, which may have given it a false cell, energy, modulus or magnetic order."]}}, "run_times": {"this_calculation": ["Our DFT code, revPBE+D3 DFPT Γ-point phonons, permittivity and Born charges with their ground state (144 atoms, 8 k-points, further k-points of its own for the field's response): 2.9 h on 16 vCPUs (Intel Xeon)."]}}